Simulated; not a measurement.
{"reaction": "[Ni(H₂O)₆]²⁺ + CHO₂⁻ ⇌ [Ni(CHO₂)(H₂O)₅]⁺ + H₂O", "what": "Binding of CHO₂⁻, to give Ni(II) with 1 × formate, at a net charge of +1", "ligand": {"name": "formate", "as_a_neutral_molecule": "CH₂O₂", "SMILES_without_its_movable_protons,_and_with_its_donors_numbered": "[O-:1]C=[O:2]"}, "about": "An equilibrium in water at 25 °C and infinite dilution, of the sort that decides what wet etches, cleans and polishes dissolve and keep in solution. A complex here has one central atom, and is given in its lowest form found, with whatever number of bound waters that has. Ions and ligands are crossed to fill series, so many of these species would really precipitate, polymerise or react further, or form too slowly to be seen, and none of that is considered.", "series": ["Binding of CHO₂⁻, to give M(II) with 1 × formate, at a net charge of +1", "Binding of L, with a charge of −1, to give Ni(II) with 1 × L, at a net charge of +1", "Binding of CHO₂⁻, to give Ni(II) with n × formate, at a net charge of +2 − n"], "method": {"solvent": "There are two models of the water, both inside a continuum. The fuller one gives each solute 12 explicit outer waters, beyond any that are bound to its centre. The other has no outer waters. The continuum has no hydrogen bonds, and hydrates small or highly charged ions too weakly, so without outer waters a reaction that neutralises charge is often too favourable by many powers of ten.", "structures": "The learned potential OrbMol-v2, with a cheap continuum and corrections from DFT, searched the number of bound waters, the donors, the protons' places, the shape and the conformation. The lowest forms were then relaxed in B3LYP-D4 by PySCF, in C-PCM water with SMD's radii, with def2-SVP on H to F, def2-TZVP on heavier atoms (less the main groups' f functions), and diffuse functions on N, chalcogens and halogens. They were ranked by their free energy in ωB97M-V, the main method, less 8 kJ/mol for each bound water, which is our estimate of its gain from outer waters. The lowest was given outer waters, as were any close second and any likely form with one or two more bound waters, which may last only among outer ones. The lowest of those was then taken, by that method and the potential's vibrations, or by DFT's own where those were in doubt. It's used in every method. The model with no outer waters uses the form from which that cluster was begun, which needn't be its own lowest. Except under its clusters, a species is described below as it is with no outer waters.", "outer_waters": "The learned potential searched about 250 arrangements of the outer waters on that form, and B3LYP-D4 relaxed the whole of the likeliest cluster in which the solute keeps its protons and ligands. Its vibrations are from one-sided differences of DFT's forces, less the potential's estimate of their anharmonic error. A solute X has the chemical potential of X(H₂O)₁₂, less that of (H₂O)₁₂ at a twelfth of the liquid's concentration. One minimum so stands for the liquid's many arrangements. Bound waters may come off as it relaxes, which leaves more than 12 outer ones, and those further ones are subtracted at water's own chemical potential. The solute's conformation isn't searched again among the waters, so it may keep an inner hydrogen bond that they would really open. A free ligand, or an ion with only water's ligands, usually has the mean of two or three independent searches. Any CCSD(T) value with outer waters is ωB97M-V's, plus what CCSD(T) changes in the reaction without them, in which each proton is for this counted as H₃O⁺ less H₂O. There is none if a species has another form among the waters.", "free_energies": "All methods share the terms for nuclear motion: a rigid rotor with B3LYP-D4's unscaled harmonic vibrations, from differences of its forces, with Grimme's free-rotor entropy for modes under about 100 cm⁻¹. Small imaginary wavenumbers, which waters' nearly free turns often give, count as real. The terms include the spin's multiplicity and the symmetry number, which for a complex and its clusters is that of its donors on the nearest ideal polyhedron, halved if it's chiral and its ligand isn't. A linear complex has the whole molecule's, if that is larger. Other forms, conformers and orbital degeneracy aren't counted. Solutes are at 1 mol/L, and water is the pure liquid.", "energies": "Final energies are single points by PySCF, in the def2-TZVPD basis with density fitting, in SMD's continuum of water at 25 °C, with SMD18's radii for Br and I and at least 2 Å for each metal. Elements past Kr have def2's scalar-relativistic core potentials, and there is no other relativity, no spin–orbit coupling and no counterpoise correction. The second continuum is C-PCM, with 1.2 times the van der Waals radii (1.32 Å for H, and at least 2.4 Å for metals) and no surface tensions. The values in a vacuum are on the same structures. There most ions with two or more negative charges don't bind their last electrons, which only the basis holds in. Open shells are unrestricted. Several fillings of the centre's open shell were tried where its levels lie close.", "water": "With outer waters, a water molecule's chemical potential is the step from (H₂O)₁₂ to (H₂O)₁₃, by the means of about 16 searches of each. Without them, it's that of one molecule in the continuum, at 55.34 mol/L.", "properties": "Charges, spins and Wiberg's bond orders are of ωB97M-V's orbitals in SMD, in intrinsic atomic orbitals that are built on the free atoms' Hartree–Fock orbitals. The frontier levels are that calculation's too, where the lowest empty one is often a diffuse state, and the dipole is about the centre of mass.", "tests": "Of 464 species that were searched again with twice the starts, 13 came out over 14 kJ/mol lower with outer waters, which is 2.5 powers of ten in a constant, and 13 as much higher. The largest fall was 25 kJ/mol. Of 925 searches of outer waters on ions that had several, 1 ended over 25 kJ/mol above their middle one, or the lower of two. Such a stray is left out, but wouldn't be noticed in a complex with a ligand, which nearly always has only one. In 189 reactions with no outer waters, ωB97M-V/def2-QZVPPD was 2.9 kJ/mol from the main method on average (4.2% of their free energies' mean size). In 189 reactions with no outer waters, ωB97M-V by Psi4 was 0.9 kJ/mol from the main method on average (1.3% of their free energies' mean size).", "runs": "The runs below include those on rival forms, whose warnings needn't apply to the forms that are used."}, "results": [{"model": "with 12 outer waters", "equation": "[Ni(H₂O)₆]²⁺ + CHO₂⁻ ⇌ [Ni(CHO₂)(H₂O)₅]⁺ + H₂O", "known_error": "Against 553 binding constants that were measured, or follow from measured constants, ωB97M-V's values with 12 outer waters were 2.5 powers of ten off on average (50% of their mean size), with a mean error of +1.8. The other methods' average misses were: PBE0-D3(BJ) 3.3, r²SCAN-D4 2.9, CCSD(T) 2.5 (on 131). Between like-charged cases that differ only in the ion or the ligand, the 2741 changes were off by 67% of their measured mean size, and 92% of the 1754 of a power of ten or more had the right sign. Within one oxidation state, the 2708 changes were off by 67% of their measured mean size, and 92% of the 1736 of a power of ten or more had the right sign. The check of ωB97M-V, whose marks were 2 powers of ten, 50% and 85%, was missed. For the 270 with a ligand that we class, like this one, as binding by one donor, the mean error was +0.3, with a standard deviation of 1.9. For the 137 with this case's charges, the mean error was +1.3, with a standard deviation of 2.0. For the 43 with this ion, the mean error was +3.4, with a standard deviation of 2.5. For the 4 with this ligand, the mean error was +1.9.", "scatter": "Independent searches of one solute's outer waters scatter by about 6 kJ/mol, which here is a standard deviation of about 1.3 in the value.", "log₁₀ K of binding": {"ωB97M-V": 4.7, "PBE0-D3(BJ)": 5.6, "r²SCAN-D4": 5.1}, "agreement": "The 3 methods agree in sign, and span 0.9, or 19% of ωB97M-V's value. They share the structures and the model of the water, whose errors aren't in that spread."}, {"model": "with no outer waters", "equation": "[Ni(H₂O)₆]²⁺ + CHO₂⁻ ⇌ [Ni(CHO₂)(H₂O)₅]⁺ + H₂O", "known_error": "Against 553 binding constants that were measured, or follow from measured constants, ωB97M-V's values with no outer waters were 9.3 powers of ten off on average (185% of their mean size), with a mean error of +9.3. The other methods' average misses were: PBE0-D3(BJ) 10.0, r²SCAN-D4 10.1, LC-ωPBE-D3(BJ) 10.4, CCSD(T) 9.1 (on 188). Between like-charged cases that differ only in the ion or the ligand, the 2741 changes were off by 121% of their measured mean size, and 93% of the 1754 of a power of ten or more had the right sign. Within one oxidation state, the 2708 changes were off by 120% of their measured mean size, and 93% of the 1736 of a power of ten or more had the right sign. The check of ωB97M-V, whose marks were 2 powers of ten, 50% and 85%, was missed. For the 270 with a ligand that we class, like this one, as binding by one donor, the mean error was +6.9, with a standard deviation of 5.1. For the 137 with this case's charges, the mean error was +7.7, with a standard deviation of 4.2. For the 43 with this ion, the mean error was +9.3, with a standard deviation of 5.4. For the 4 with this ligand, the mean error was +5.5.", "log₁₀ K of binding": {"ωB97M-V": 7.1, "PBE0-D3(BJ)": 7.4, "r²SCAN-D4": 8.2, "LC-ωPBE-D3(BJ)": 7.1}, "agreement": "The 4 methods agree in sign, and span 1.1, or 15% of ωB97M-V's value. They share the structures and the model of the water, whose errors aren't in that spread.", "in_another_continuum": {"ωB97M-V in C-PCM": 11.8}}], "free_energy's_parts_kJ_per_mol": {"ωB97M-V energy in a vacuum": -877.8, "ωB97M-V SMD solvation": 823.0, "B3LYP-D4 nuclear motion, with spin and symmetry": 14.3, "total with no outer waters": -40.6, "ωB97M-V change to the model with outer waters": 13.8, "total with 12 outer waters": -26.7}, "species": [{"species": "[Ni(H₂O)₆]²⁺", "spin": "triplet", "spins_tried": ["triplet"], "ωB97M-V_⟨S²⟩": 2.003, "coordination_number": 6, "shape": "octahedral", "bonds_to_the_centre": [{"donor": "H₂O", "B3LYP-D4_lengths_Å": [2.083, 2.084, 2.085, 2.086, 2.086, 2.088], "ωB97M-V_bond_orders": [0.17, 0.17, 0.17, 0.17, 0.17, 0.16]}], "ωB97M-V_charges_e": {"Ni": 1.42, "H₂O, on average": 0.1}, "ωB97M-V_spin_on_the_centre": 1.78, "most_positive_proton": {"on": "O", "ωB97M-V_charge_e": 0.436, "B3LYP-D4_bond_length_Å": 0.972}, "ωB97M-V_levels_eV": {"highest filled": -11.33, "lowest empty": 0.349}, "ωB97M-V_dipole_D": 3.65, "ωB97M-V_SMD_solvation_energy_kJ_per_mol": -916.6, "B3LYP-D4_zero_point_energy_kJ_per_mol": 390.5, "B3LYP-D4_symmetric_stretch_of_the_bonds_to_the_centre_cm⁻¹": 361, "symmetry_number": 24, "searched": {"relaxations by the learned potential": 264, "constitutions ranked by DFT": 7, "forms that DFT began to relax": 5}, "its_clusters_with_outer_waters": [{"hydrogen_bonds_given_to_the_outer_waters": 12, "hydrogen_bonds_taken_from_them": 6, "ωB97M-V_charge_on_them_e": 0.51, "B3LYP-D4_bonds_to_the_centre_Å": {"H₂O": [2.1, 2.103, 2.104, 2.112, 2.113, 2.114]}, "ωB97M-V_chemical_potential_less_that_with_no_outer_waters_kJ_per_mol": -19.2}, {"hydrogen_bonds_given_to_the_outer_waters": 12, "hydrogen_bonds_taken_from_them": 5, "ωB97M-V_charge_on_them_e": 0.55, "B3LYP-D4_bonds_to_the_centre_Å": {"H₂O": [2.098, 2.099, 2.101, 2.102, 2.119, 2.124]}, "ωB97M-V_chemical_potential_less_that_with_no_outer_waters_kJ_per_mol": -19.9}, {"hydrogen_bonds_given_to_the_outer_waters": 12, "hydrogen_bonds_taken_from_them": 5, "ωB97M-V_charge_on_them_e": 0.56, "B3LYP-D4_bonds_to_the_centre_Å": {"H₂O": [2.079, 2.094, 2.108, 2.108, 2.121, 2.14]}, "ωB97M-V_chemical_potential_less_that_with_no_outer_waters_kJ_per_mol": -19.3}]}, {"species": "CHO₂⁻", "spin": "singlet", "ωB97M-V_most_negative_donor's_charge_e": -0.79, "ωB97M-V_levels_eV": {"highest filled": -9.673, "lowest empty": 1.346}, "ωB97M-V_dipole_D": 2.6, "ωB97M-V_SMD_solvation_energy_kJ_per_mol": -293.4, "B3LYP-D4_zero_point_energy_kJ_per_mol": 53.9, "symmetry_number": 2, "searched": {"relaxations by the learned potential": 132, "constitutions ranked by DFT": 1, "forms that DFT began to relax": 1}, "its_clusters_with_outer_waters": [{"hydrogen_bonds_given_to_the_outer_waters": 0, "hydrogen_bonds_taken_from_them": 5, "ωB97M-V_charge_on_them_e": -0.35, "ωB97M-V_chemical_potential_less_that_with_no_outer_waters_kJ_per_mol": -6.1}, {"hydrogen_bonds_given_to_the_outer_waters": 0, "hydrogen_bonds_taken_from_them": 4, "ωB97M-V_charge_on_them_e": -0.31, "ωB97M-V_chemical_potential_less_that_with_no_outer_waters_kJ_per_mol": -7.2}, {"hydrogen_bonds_given_to_the_outer_waters": 0, "hydrogen_bonds_taken_from_them": 5, "ωB97M-V_charge_on_them_e": -0.34, "ωB97M-V_chemical_potential_less_that_with_no_outer_waters_kJ_per_mol": -8.3}]}, {"species": "[Ni(CHO₂)(H₂O)₅]⁺", "spin": "triplet", "spins_tried": ["triplet"], "ωB97M-V_⟨S²⟩": 2.003, "coordination_number": 6, "shape": "octahedral", "opposite_each_other": ["H₂O and H₂O", "H₂O and H₂O", "H₂O and carboxyl O of CHO₂"], "bonds_to_the_centre": [{"donor": "carboxyl O of CHO₂", "B3LYP-D4_lengths_Å": [2.044], "ωB97M-V_bond_orders": [0.21]}, {"donor": "H₂O", "B3LYP-D4_lengths_Å": [2.076, 2.098, 2.103, 2.104, 2.104], "ωB97M-V_bond_orders": [0.18, 0.15, 0.16, 0.15, 0.16]}], "ωB97M-V_charges_e": {"Ni": 1.39, "CHO₂": -0.75, "H₂O, on average": 0.07}, "ωB97M-V_spin_on_the_centre": 1.78, "most_positive_proton": {"on": "O", "ωB97M-V_charge_e": 0.434, "B3LYP-D4_bond_length_Å": 0.971}, "ωB97M-V_levels_eV": {"highest filled": -10.245, "lowest empty": 0.496}, "ωB97M-V_dipole_D": 12.45, "ωB97M-V_SMD_solvation_energy_kJ_per_mol": -356.2, "B3LYP-D4_zero_point_energy_kJ_per_mol": 386.8, "symmetry_number": 4, "searched": {"relaxations by the learned potential": 176, "constitutions ranked by DFT": 11, "forms that DFT began to relax": 9}, "other_forms": [{"form": "[Ni(CHO₂)(H₂O)₄]⁺", "spin": "triplet", "shape": "octahedral", "donors": {"carboxyl O of CHO₂": 2, "H₂O": 4}, "free_energy_above_it_with_no_outer_waters_kJ_per_mol": {"ωB97M-V": 9.3, "PBE0-D3(BJ)": 12.1, "r²SCAN-D4": 14.4, "LC-ωPBE-D3(BJ)": 7.5}}], "B3LYP-D4_harmonic_wavenumbers_cm⁻¹": "28 40 73 101 111 119 131 139 144 148 152 158 164 187 245 264 267 281 334 340 349 361 444 445 449 458 482 580 593 595 607 629 758 994 1063 1379 1394 1571 1574 1583 1584 1593 1610 2998 3071 3745 3749 3750 3752 3795 3818 3824 3824 3825", "B3LYP-D4_atoms_Å": "Ni 0.000 0.000 0.000; O -2.076 -2.276 -1.220; C -2.170 -1.132 -1.719; O -1.479 -0.114 -1.407; H -2.928 -0.970 -2.517; O 0.271 1.990 -0.609; O -1.391 0.534 1.486; O -0.157 -2.000 0.535; O 1.450 -0.562 -1.415; O 1.495 0.349 1.439; H -0.919 -2.285 -0.054; H 0.456 2.610 0.115; H -0.503 2.353 -1.070; H -2.302 0.332 1.218; H -1.392 1.486 1.680; H -0.458 -2.120 1.450; H 2.116 0.124 -1.587; H 1.955 -1.353 -1.165; H 2.353 -0.040 1.206; H 1.283 -0.008 2.317", "its_clusters_with_outer_waters": [{"hydrogen_bonds_given_to_the_outer_waters": 9, "hydrogen_bonds_taken_from_them": 4, "ωB97M-V_charge_on_them_e": 0.39, "B3LYP-D4_bonds_to_the_centre_Å": {"carboxyl O of CHO₂": [2.101], "H₂O": [2.077, 2.091, 2.106, 2.107, 2.111]}, "ωB97M-V_chemical_potential_less_that_with_no_outer_waters_kJ_per_mol": -21.8}], "the_first_cluster's_B3LYP-D4_atoms_Å": "Ni 0.000 0.000 0.000; O -1.763 -2.290 -1.706; C -1.847 -1.119 -2.151; O -1.220 -0.112 -1.706; H -2.522 -0.933 -3.014; O 0.006 2.110 -0.035; O -1.734 0.076 1.167; O 0.099 -2.099 0.149; O 1.623 -0.010 -1.343; O 1.218 0.239 1.665; H -0.595 -2.351 -0.524; H -0.140 2.478 0.877; H -0.617 2.610 -0.623; H -2.277 -0.742 1.254; H -1.596 0.389 2.092; H -0.237 -2.444 1.014; H 2.033 0.884 -1.338; H 2.374 -0.610 -1.119; H 2.189 0.325 1.509; H 1.085 -0.346 2.446; O 3.843 0.617 1.041; H 4.013 -0.176 0.478; H 4.537 0.625 1.718; O 0.485 -1.215 3.862; H -0.004 -1.989 3.485; H 1.041 -1.552 4.579; O -0.908 -3.074 2.491; H -0.881 -4.033 2.622; H -1.852 -2.840 2.297; O -1.541 3.601 -1.697; H -2.495 3.519 -1.549; H -1.356 3.050 -2.498; O -0.878 1.804 -3.633; H 0.069 1.858 -3.834; H -0.956 1.085 -2.960; O 2.356 -3.669 -0.058; H 2.486 -4.052 0.823; H 1.523 -3.142 0.011; O -3.288 -2.163 1.639; H -3.615 -2.679 0.855; H -4.060 -2.005 2.203; O -3.983 -3.481 -0.624; H -3.865 -4.442 -0.578; H -3.214 -3.149 -1.144; O -1.239 0.878 3.752; H -1.951 0.858 4.409; H -0.624 0.139 3.980; O -0.412 3.142 2.435; H -0.660 2.376 3.003; H 0.411 3.485 2.814; O 3.836 -1.511 -0.659; H 4.469 -1.700 -1.368; H 3.414 -2.378 -0.417; O 2.677 2.508 -0.732; H 3.167 2.018 -0.039; H 1.753 2.554 -0.398"}], "run_times": ["a search by a learned potential (OrbMol-v2, with a cheap continuum), with single points by B3LYP-D4 in C-PCM water in PySCF, 3 runs (3 to 19 atoms): 18 to 114 s each on 8 vCPUs (AMD EPYC, Intel Xeon).", "relaxation of the likeliest forms by B3LYP-D4 in C-PCM water, in PySCF, 3 runs (19 to 20 atoms): 284 to 898 s each on 8 vCPUs (AMD EPYC, Intel Xeon).", "a search by a learned potential (OrbMol-v2, with a cheap continuum), with single points and forces by B3LYP-D4 in C-PCM water in PySCF, 2 runs (19 to 20 atoms): 189 to 478 s each on 8 vCPUs (AMD EPYC).", "relaxation of the likeliest forms by B3LYP-D4 in C-PCM water, in PySCF, 2 runs (3 to 4 atoms): 17 to 28 s each on 4 vCPUs (AMD EPYC).", "vibrations by B3LYP-D4 in C-PCM water, in PySCF, 2 runs (3 to 4 atoms): 5 to 17 s each on 4 vCPUs (AMD EPYC).", "def2-TZVPD single points in PySCF, in four functionals in SMD water, and in ωB97M-V also in C-PCM and a vacuum, 11 runs (3 to 20 atoms): 11 to 892 s each on 4 vCPUs (AMD EPYC, Intel Xeon).", "vibrations by B3LYP-D4 in C-PCM water, in PySCF, 4 runs (17 to 20 atoms): 258 to 528 s each on 16 vCPUs (AMD EPYC).", "a search of outer waters by a learned potential (OrbMol-v2, with a cheap continuum), 7 runs (40 to 56 atoms): 508 to 1,250 s each on 32 vCPUs (AMD EPYC, Intel Xeon).", "relaxation with outer waters by B3LYP-D4 in C-PCM water, in PySCF, 7 runs (40 to 56 atoms): 294 to 1,262 s each on 16 vCPUs (AMD EPYC, Intel Xeon).", "vibrations with outer waters by B3LYP-D4 in C-PCM water, in PySCF, 16 runs (40 to 56 atoms): 761 to 2,261 s each on 32 vCPUs (AMD EPYC, Intel Xeon).", "def2-TZVPD single points in PySCF, in three functionals in SMD water, 3 runs (55 atoms): 1,381 to 1,486 s each on 16 vCPUs (AMD EPYC, Intel Xeon).", "def2-TZVPD single points in PySCF, in three functionals in SMD water, 3 runs (40 atoms): 764 to 942 s each on 8 vCPUs (AMD EPYC).", "def2-TZVPD single points in PySCF, in three functionals in SMD water (56 atoms): 1,230 s on 32 vCPUs (AMD EPYC)."]}